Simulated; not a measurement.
{"formula": "MoCrMnGa", "space_group": "F-43m", "property": "band gap", "method": {"name": "HSE06, without phonons or spin–orbit coupling", "program": "dft", "known_error": "In our tests HSE06 closed several narrow gaps, of up to 0.3 eV, and an optical one of 0.75 eV. A zero can also be false where the real crystal has a lower symmetry."}, "notes": ["The remaining notes are on the crystal's structure and ground state.", "r²SCAN puts the magnetic metals Cr, Fe and Co too low in energy beside many of their compounds, so one that has been made can seem unstable, most of all where that element is among its competing phases.", "r²SCAN can give a metal moments that are too large, or that the real one lacks, and can choose the wrong order."], "structure": {"cell": {"a": 6.136}, "sites": [["Mo", "4a", 0, 0, 0], ["Cr", "4c", 0.25, 0.25, 0.25], ["Mn", "4d", 0.75, 0.75, 0.75], ["Ga", "4b", 0.5, 0.5, 0.5]], "relaxed_in": "r²SCAN", "starting_structure": "a calculated one from the Open Quantum Materials Database"}, "values": {"band_gap_eV": 0.0}, "ground_state": {"method": "r²SCAN", "program": "dft", "energy_above_hull_meV_per_atom": 176, "band_gap_eV": 0.0, "magnetic_order": "ferrimagnetic"}, "notes_on_the_results": {"notes": ["It isn't counted as a half-metal in HSE06: the majority spin has a gap of 0.08 eV, but the Fermi level lies at or beyond its lower edge."]}, "run_times": {"this_property": ["HSE06 single point with band energies, 2 runs (4 atoms, 6×6×6 k-mesh, spin-polarised): 19 s (bands at 1 k-point) and 28 s (bands at 4 k-points) on 16 vCPUs.", "HSE06 single point (4 atoms, 6×6×6 k-mesh, spin-polarised): 22 s on 16 vCPUs (Intel Xeon).", "Together these used 18 vCPU-minutes."]}}